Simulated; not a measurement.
{"formula": "MnHfN2", "space_group": "I4_1/amd", "property": "magnetic ground state among collinear orders", "method": {"name": "r²SCAN", "program": "dft", "known_error": "On metals of V to Ni other than oxides and halides in our tests, it told rightly whether a magnet has a net moment or is an antiferromagnet in 82 of 96, made strong magnets' net moments 14% too large on average, and gave moments to 13 of 22 that have no magnetic order. Its competing phases and elements may have used any of our builds. Put on one zero, their energies agreed within 0.13 meV per atom in nine of ten, but about one magnetic run in fifty ended in another state."}, "notes": ["The moments are spins alone, and a site's is that within a sphere whose radius is about 0.4 of its atom's shortest bond.", "The values with spin–orbit coupling rest on a further run, with no atom moved and the spins started along c. All the others leave it out.", "Moments that are too large can reverse the polarisation's sign, as they do in iron.", "In our tests r²SCAN made most magnetic metals' net moments too large, a few by over half. A weak moment can be several times too large, and even a large one may not be real."], "caution": "Some of these results are doubtful; see the notes after them.", "values": {"magnetic_order": "ferromagnetic", "kind_of_order_is_decided_in_this_method": true, "net_moment_μB_per_formula_unit": 4.48, "magnetisation_T": 1.16, "site_moments_μB": {"Mn": 3.87, "N": 0.11}, "spin_polarisation_at_fermi_level_percent": -6, "with_spin_orbit": {"sizes_of_spin_moments_μB": {"Mn": 3.86}, "net_spin_moment_μB_per_formula_unit": 4.44}, "without_it_on_the_same_k_points": {"sizes_of_spin_moments_μB": {"Mn": 3.86}, "net_spin_moment_μB_per_formula_unit": 4.44}, "list_of_orders": [{"order": "parallel spins", "energy_meV_per_magnetic_atom": 0}, {"order": "spins opposed in all of the Mn–Mn pairs at 3.21 Å, none at 4.37 Å and all at 5.43 Å", "energy_meV_per_magnetic_atom": 14.7}, {"order": "spins opposed in half of the Mn–Mn pairs at 3.21 Å, none at 4.37 Å and half at 5.43 Å", "energy_meV_per_magnetic_atom": 25}, {"order": "spins opposed in half of the Mn–Mn pairs at 3.21 Å, all at 4.37 Å and half at 5.43 Å", "energy_meV_per_magnetic_atom": 43}]}, "structure": {"origin_choice": 2, "cell": {"a": 4.38, "c": 9.415}, "sites": [["Mn", "4a", 0, 0.75, 0.125], ["Hf", "4b", 0, 0.25, 0.375], ["N", "8e", 0, 0.25, 0.1388]], "relaxed_in": "r²SCAN", "starting_structure": "a calculated one from the Alexandria database"}, "ground_state": {"method": "r²SCAN", "program": "dft", "energy_above_hull_meV_per_atom": 6}, "notes_on_the_results": {"notes": ["By their coarse meshes of k-points, the list's energies can be several meV off.", "The polarisation is averaged over about 0.1 eV, and is negative since it favours the minority spin.", "The pairs that N bridges at over 140° are Mn–N–Mn at 4.38 Å (173°).", "This is the lowest state found from seven collinear starts. The list's distances and energies, per Mn, are from rougher runs with fewer k-points, on the structure relaxed from parallel spins. With the two compared states relaxed and with the full k-points, the best other state (spins opposed in half of the pairs at 3.21 Å, all at 4.37 Å and half at 5.43 Å) lies 13.7 meV per Mn higher. The gap depends on the magnetic order: on the k-points of the final runs in r²SCAN, an order with opposed spins at +13.7 meV per Mn has a gap of about 0.5 eV, where the given order has none. The list leaves out further states, from +70 up."]}}